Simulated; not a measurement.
{"defect": "a vacancy of C", "passivant": "2 H", "place": "3.8 Å into the 4H-SiC from interface 1, the Si face, (0001), of 4H-SiC under nitrided SiO₂", "stack": "nitrided SiO₂ on the polar faces of 4H-SiC", "series": ["H at one C vacancy (at C131, a vacancy of C) in a stack of nitrided SiO₂ on the polar faces of 4H-SiC, by the number of passivating atoms"], "model": "The clean cell has 283 atoms and is 11.1 × 11.1 Å in the plane. It repeats 15 Å of 4H-SiC and 12 Å of amorphous SiO₂, with no vacuum. In the plane the 4H-SiC has r²SCAN's lattice constant (a = 3.078 Å). The film is one small, fully bonded network of about 2.3 g/cm³, which stands in for the glass. It has five N atoms near interface 1, but its band edges and permittivity are taken as the pure oxide's. Interface 1 has six Si–O and five Si–N bonds to the film, with one C adatom on three Si. Interface 2 has three C–Si and three C–O bonds to the film, with eight threefold N atoms in place of C. The cell is one of 48 networks that were annealed by switching bonds under a model of springs, with three H atoms on chosen sorts of site. The learned potential PET-MAD relaxed the lowest, and r²SCAN chose among eight for a low energy, a clean gap, a small field in the channel and a usual density. The cell was aged until 47 anneals and pushes with PET-MAD proposed nothing that r²SCAN put 0.01 eV lower. r²SCAN then relaxed its atoms and its period. A real interface has many local structures, and this is only one.", "method": "Plane-wave PAW DFT in our DFT code, with waves that fade out about a cutoff of 510 eV and end at 561, the one k-point (¼, ¼, ¼) and 0.01 eV of Gaussian smearing. The meta-GGA r²SCAN and the screened hybrid HSE06 each relaxed all the atoms, at a fixed lattice. The learned potential PET-MAD, which knows no charge, relaxed 78 starts of the bare defect and 60 with the passivant, and proposed their forms. Rough neutral single points, and then the relaxed states' orbitals, suggested which charges could be stable with the Fermi level between about -0.2 and 3.4 eV on HSE06's scale below. No charge past ±4 was tried, nor past ±2 in a cell that differs from the clean one only by an O atom or an added H. r²SCAN relaxed the likeliest forms, and any that were built by rule, with the charge +4, +3, +2, +1, 0, −1, −2, −3 or −4 when bare and +4, +3, +2, +1, 0, −1 or −2 with the passivant. In each charge that the bare defect or the passivated one held, it also relaxed any new form among the lowest two that another learned potential found from those forms and 32 or more distortions. For the bare and the passivated defect that search had two rounds, whose starts and forms are counted together, repeats included. The second had more and other distortions, and handed up to twice as many forms to r²SCAN. HSE06 relaxed the lowest of them, and further starts. Each charge's lowest state was then solved again with a free spin and a search for lower electronic states. A charge counts only if it stays at the defect, and its periodic images are removed by this study's own solution of Komsa and Pasquarello's model for layered dielectrics. The single points are only of the charges that HSE06 holds. So small a cell can't show a shallow level. A layer's band edges are calculated apart, in the same functional on a k-mesh, and lined up by the potential at its inner atoms. They are the bulk material's, and lack a thin layer's confinement, though a monolayer's are those of the lone sheet. A crystal's have r²SCAN's shift from spin–orbit coupling, which nothing else has, and a glass's lie in the tails of its bands. No energy has vibrations or temperature.", "known_errors": "Against 10 measured activation energies of H₂'s reaction with dangling bonds and of the H's loss, with zero-point terms, HSE06 was 0.35 eV off on average (16% of their size). That missed our marks, but beat predicting no change between like cases. The others' mean misses were: HISS 0.36 eV (17%), r²SCAN 0.39 eV (18%). At the Si and Ge of a channel, its barriers counted from H₂ in the gas were on average 0.33 eV too low (21%), and its energies to free an H atom 0.48 eV too high (18%). Some of the measured barriers count from H₂ dissolved in the oxide, which could move that first error by 0.1 eV (6%) either way. Those are all in Si, SiGe, SiC or SiO₂, and no other material's, passivant's or step's energy was checked. r²SCAN's anharmonic X–H stretches were on average 2.6% from 12 measured ones, some of them on free surfaces. That failed our check, as it did no better between like cases than predicting no change. Against 10 measured levels of dangling bonds at Si and SiC under SiO₂, HSE06 was 0.58 eV off on average (28% of the gap). That failed our check, as it did no better between like cases than predicting no change. On Si its +1/0 levels were on average 0.31 eV too low (28%), and its 0/−1 levels 0.13 eV too high (12%). On SiC those of a C adatom over a second-layer C, which may not be the measured centre, were 2.01 eV too high (62%). On the hollow site, which was tried afterwards, its +1/0 level was 0.43 eV too low (13%), and its 0/−1 level 0.92 eV too high (28%). Against 46 measured levels of main-group defects in bulk crystals, placed in the middle of such stacks' channels, HSE06 gave a value for 43, and was 0.13 eV off on average (7% of the gap). That missed our marks, but beat predicting no change between like cases. Against 24 measured levels of transition metals placed likewise, HSE06 was 0.18 eV off on average (13% of the gap). That passed our check. Against 9 measured levels in insulators, which are less surely assigned, HSE06 gave a value for 7, and was 0.54 eV off on average (8% of the insulator's calculated gap), mostly too low. That missed our marks, but beat predicting no change between like cases. Against 36 measured valence offsets at insulators, HSE06 was 0.73 eV off on average (36% of their size), mostly too low. That missed our marks, but beat predicting no change between like cases. HSE06's isotropic hyperfine couplings were a median of 22% from 9 measured ones. That missed our marks, but beat predicting no change between like cases. A 4×4 k-mesh moved r²SCAN's formation energies of seven defects by up to 0.03 eV (about 1%) in a stack on Si that is 12 Å wide, and a Si vacancy's by 0.18 eV (about 5%) in one of 11 Å. The search for forms had one round unless the method says two, and it can miss a lower one, above all in a glass. After one round, a harder search put some charge over 0.1 eV lower in r²SCAN in 18 of 70 random defects, by 0.55 eV on average (19% of those formation energies) and up to 1.3. After two, a third round did so in 8 of 50 others, by 0.47 eV on average (23% of those formation energies) and up to 1.0. A state with fewer than two unpaired electrons had our DFT code's light search for lower electronic states, and its standard one lowered none of 180 such states. In 139 defects, VASP's r²SCAN levels on the same structures differed by 0.02 eV on average (0.8% of the first layer's HSE06 gap). In 73 cases drawn at random, a wider search from another seed found a passivated form over 0.1 eV lower in r²SCAN for 21, by up to 3.44 eV (74% of its binding energy). In 69 cases, VASP's r²SCAN binding energy on the same structures differed by 0.03 eV on average (0.5%).", "notes": ["The lone interstitial: In HSE06's charge +1 it brings the new bonds Si106–H284 and C121–H284. In HSE06's charge −1 it brings the new bonds Si76–H284, Si81–H284, Si87–H284 and Si116–H284.", "Bare: In charge −1 the atoms ended in different forms in HSE06 and r²SCAN, so part of their difference is one of structure.", "With the passivant: In charge −1 the atoms ended in different forms in HSE06 and r²SCAN, so part of their difference is one of structure.", "The interstitial H that some binding energies count from isn't at the named place in every charge. In HSE06 its charge −1 lies 7.1 Å into the 4H-SiC."], "conventions": "Edges, levels and orbitals count from each functional's own valence edge of 4H-SiC, where that layer comes nearest to the bare defect, though a lone interstitial inside that layer counts from the edge at its own place. A built-in field makes that edge vary with depth, which moves any energy that changes the charge. A binding energy is what it takes to remove the passivant, and a reaction energy is negative where passivation gives energy off. An energy at an edge or at mid-gap has the Fermi level there in 4H-SiC, and each defect in its lowest held charge. Atoms keep their numbers in the clean stack, added ones follow those, and z runs across the layers. Each near atom is at its periodic image nearest the defect, so a bond may cross the cell's edge. An IAO charge is an atom's charge in our DFT code's intrinsic atomic orbitals.", "band_edges_eV": {"HSE06": {"4H-SiC": {"valence": 0.0, "conduction": 3.13}, "amorphous SiO₂": {"valence": -2.51, "conduction": 4.96}}, "HISS": {"4H-SiC": {"valence": 0.0, "conduction": 3.67}, "amorphous SiO₂": {"valence": -2.9, "conduction": 5.65}}, "TASK": {"4H-SiC": {"valence": 0.0, "conduction": 2.96}, "amorphous SiO₂": {"valence": -2.34, "conduction": 6.16}}, "r²SCAN": {"4H-SiC": {"valence": 0.0, "conduction": 2.6}, "amorphous SiO₂": {"valence": -2.08, "conduction": 4.28}}, "G₀W₀ from HSE06, in the bulk crystal, on HSE06's scale, with no like correction to the defect's levels": {"known_error": "G₀W₀'s edges aren't shown to be better than the hybrids'. It has no vertex terms or vibrations, its gap of Si is 1.41 eV, or 26% over the 1.12 measured at room temperature, and a start from r²SCAN made seven crystals' gaps 6 to 15% narrower.", "4H-SiC": {"valence": -0.68, "conduction": 3.01}}}, "binding_energy_eV": {"against 2 free H atoms": {"with both in charge +2": {"HSE06": 4.79, "HISS": 4.92, "r²SCAN": 4.96}, "with both in charge +1": {"HSE06": 4.76, "HISS": 4.92, "r²SCAN": 4.94}, "with both in charge 0": {"HSE06": 4.76, "HISS": 4.96, "r²SCAN": 4.96}, "with both in charge −1": {"HSE06": 4.44, "HISS": 4.62, "r²SCAN": 4.6}, "with both in charge −2": {"HSE06": 4.0, "HISS": 4.03, "r²SCAN": 4.08}, "at the valence edge": {"HSE06": 4.79, "HISS": 4.92, "r²SCAN": 4.96}, "at mid-gap": {"HSE06": 4.76, "HISS": 4.92, "r²SCAN": 4.96}, "at the conduction edge": {"HSE06": 4.0, "HISS": 4.03, "r²SCAN": 4.08}}, "against 2 separate atoms of interstitial H, as found at one place 4.9 Å into the 4H-SiC": {"at the valence edge, where HSE06 gives that the charge +1": {"HSE06": 1.48, "r²SCAN": 2.32}, "at mid-gap, where HSE06 gives that the charge +1": {"HSE06": 4.59, "r²SCAN": 4.92}, "at the conduction edge, where HSE06 gives that the charge −1": {"HSE06": 1.55, "r²SCAN": 1.78}}}, "reaction_energy_at_mid-gap_eV": {"exchanging atoms with H₂ molecules": {"HSE06": -0.23, "HISS": -0.39, "r²SCAN": -0.29}}, "effect on the gap of 4H-SiC": {"bare, it has a deep level in the gap; with the passivant, it has a deep level in the gap": ["HSE06", "HISS", "TASK", "r²SCAN"]}, "lowest_held_charges_as_the_Fermi_level_rises_through_that_gap": {"bare": {"HSE06": ["+2", "+1", "0", "−2"], "HISS": ["+2", "+1", "0", "−2"], "TASK": ["+2", "+1", "0", "−2"], "r²SCAN": ["+2", "+1", "0", "−2"]}, "passivated": {"HSE06": ["+2", "+1", "0", "−2"], "HISS": ["+2", "+1", "0", "−2"], "TASK": ["+2", "+1", "0", "−2"], "r²SCAN": ["+2", "+1", "0", "−1", "−2"]}}, "charge_transition_levels_eV": {"bare": {"+2/+1": {"HSE06": 1.45, "HISS": 1.8, "TASK": 1.17, "r²SCAN": 1.03}, "+1/0": {"HSE06": 1.58, "HISS": 1.95, "TASK": 1.33, "r²SCAN": 1.31}, "0/−1, which are never the lowest together in HSE06": {"HSE06": 2.67, "HISS": 3.11, "TASK": 2.35, "r²SCAN": 2.15}, "0/−2": {"HSE06": 2.58, "HISS": 2.98, "TASK": 2.18, "r²SCAN": 2.11}, "−1/−2, which are never the lowest together in HSE06": {"HSE06": 2.49, "HISS": 2.85, "TASK": 2.02, "r²SCAN": 2.06}}, "passivated": {"+2/+1": {"HSE06": 1.47, "HISS": 1.81, "TASK": 1.24, "r²SCAN": 1.05}, "+1/0": {"HSE06": 1.58, "HISS": 1.91, "TASK": 1.33, "r²SCAN": 1.29}, "0/−1, which are never the lowest together in HSE06": {"HSE06": 2.99, "HISS": 3.45, "TASK": 2.85, "r²SCAN": 2.52}, "0/−2": {"HSE06": 2.96, "HISS": 3.45, "TASK": 2.73, "r²SCAN": 2.55}, "−1/−2, which are never the lowest together in HSE06": {"HSE06": 2.94, "HISS": 3.44, "TASK": 2.61, "r²SCAN": 2.57}}}, "agreement_of_the_functionals": {"spread_of_the_binding_energy_at_mid-gap": "0.20 eV, or 4% of HSE06's binding energy", "all_give_the_reaction_with_the_elements_one_sign": true}, "bare_at_mid-gap_in_HSE06": [{"charge": "+1", "net_spin_moment_mu_B": 1, "atoms": [{"atom": "Si147", "bonds_angstrom": {"C132": 1.862, "C125": 1.866, "C162": 1.894}, "bond_angles_degrees": [108.8, 110.0, 112.2], "iao_charge": 0.86, "iao_charge_in_the_clean_stack": 1.06}, {"atom": "Si136", "bonds_angstrom": {"C121": 1.87, "C122": 1.908, "C151": 1.937}, "bond_angles_degrees": [106.7, 114.6, 115.3], "iao_charge": 0.8, "iao_charge_in_the_clean_stack": 1.05}, {"atom": "Si141", "bonds_angstrom": {"C156": 1.841, "C124": 1.849, "C128": 1.894}, "bond_angles_degrees": [110.4, 111.2, 113.5], "iao_charge": 0.86, "iao_charge_in_the_clean_stack": 1.06}, {"atom": "Si116", "bonds_angstrom": {"C102": 1.853, "C91": 1.879, "C96": 1.88}, "bond_angles_degrees": [108.1, 112.5, 113.0], "iao_charge": 0.76, "iao_charge_in_the_clean_stack": 1.05}], "distances_across_the_defect_angstrom": {"Si147–Si116": 3.05, "Si136–Si141": 3.11, "Si147–Si136": 3.14, "Si147–Si141": 3.19, "Si141–Si116": 3.31, "Si136–Si116": 3.31}, "largest_move_of_a_host_atom_angstrom": {"within 5 Å": 0.13, "beyond": 0.06}, "hirshfeld_spins": {"Si116": 0.23, "Si136": 0.15, "Si141": 0.12, "Si147": 0.05}, "hyperfine_couplings_MHz": [{"atom": "Si116", "isotope": "Si-29", "isotropic": -225.1, "principal_values": [-294.5, -191.1, -189.6]}, {"atom": "Si136", "isotope": "Si-29", "isotropic": -127.4, "principal_values": [-165.9, -109.3, -107.0]}, {"atom": "Si141", "isotope": "Si-29", "isotropic": -73.3, "principal_values": [-101.2, -60.1, -58.6]}, {"atom": "Si147", "isotope": "Si-29", "isotropic": -26.3, "principal_values": [-32.8, -24.2, -21.8]}], "localised_orbitals": [{"eV": 0.99, "spin": "up", "filling": 1.0, "share_on_the_near_atoms": 0.77, "largest_shares": {"Si116": 0.2, "Si136": 0.14, "Si141": 0.11, "Si147": 0.06}}, {"eV": 2.15, "spin": "down", "filling": 0.0, "share_on_the_near_atoms": 0.72, "largest_shares": {"Si116": 0.17, "Si136": 0.12, "Si141": 0.12, "Si147": 0.08}}, {"eV": 2.35, "spin": "up", "filling": 0.0, "share_on_the_near_atoms": 0.72, "largest_shares": {"Si141": 0.17, "Si147": 0.14, "Si136": 0.11, "Si116": 0.06}}, {"eV": 2.51, "spin": "down", "filling": 0.0, "share_on_the_near_atoms": 0.69, "largest_shares": {"Si141": 0.15, "Si147": 0.14, "Si136": 0.1, "Si116": 0.07}}], "included_correction_for_periodic_images_eV": 0.08}], "passivated_in_HSE06": [{"charge": "+2", "net_spin_moment_mu_B": 0, "atoms": [{"atom": "H284", "bonds_angstrom": {"Si136": 1.685, "Si141": 1.731}, "bond_angles_degrees": [154.6], "iao_charge": -0.19}, {"atom": "H285", "bonds_angstrom": {"Si116": 1.672, "Si147": 1.737}, "bond_angles_degrees": [147.0], "iao_charge": -0.2}, {"atom": "Si147", "bonds_angstrom": {"H285": 1.737, "C132": 1.825, "C125": 1.829, "C162": 1.866}, "bond_angles_degrees": [94.9, 95.1, 112.4, 113.9, 117.7, 120.9], "iao_charge": 1.06, "iao_charge_in_the_clean_stack": 1.06}, {"atom": "Si136", "bonds_angstrom": {"H284": 1.685, "C121": 1.839, "C122": 1.886, "C151": 1.905}, "bond_angles_degrees": [92.5, 94.0, 109.5, 117.6, 119.6, 121.0], "iao_charge": 1.02, "iao_charge_in_the_clean_stack": 1.05}, {"atom": "Si141", "bonds_angstrom": {"H284": 1.731, "C156": 1.817, "C124": 1.818, "C128": 1.87}, "bond_angles_degrees": [90.4, 95.6, 113.5, 113.9, 117.4, 123.4], "iao_charge": 1.05, "iao_charge_in_the_clean_stack": 1.06}, {"atom": "Si116", "bonds_angstrom": {"H285": 1.672, "C102": 1.824, "C91": 1.847, "C96": 1.849}, "bond_angles_degrees": [88.2, 110.5, 111.5, 112.1, 116.1, 116.5], "iao_charge": 1.03, "iao_charge_in_the_clean_stack": 1.05}], "distances_across_the_defect_angstrom": {"Si147–Si116": 3.27, "Si136–Si141": 3.33, "Si147–Si136": 3.44, "Si147–Si141": 3.49, "Si141–Si116": 3.55, "Si136–Si116": 3.56}, "new_bonds_angstrom": {"Si116–H285": 1.67, "Si136–H284": 1.68, "Si141–H284": 1.73, "Si147–H285": 1.74}, "largest_move_of_a_host_atom_angstrom": {"within 5 Å": 0.26, "beyond": 0.09}, "localised_orbitals": [{"eV": 1.77, "spin": "both", "filling": 0.0, "share_on_the_near_atoms": 0.71, "largest_shares": {"Si147": 0.12, "H285": 0.11, "Si116": 0.08, "H284": 0.08}}, {"eV": 1.9, "spin": "both", "filling": 0.0, "share_on_the_near_atoms": 0.69, "largest_shares": {"Si141": 0.11, "H284": 0.11, "Si136": 0.09, "H285": 0.08}}], "included_correction_for_periodic_images_eV": 0.29}, {"charge": "+1", "net_spin_moment_mu_B": 1, "atoms": [{"atom": "H284", "bonds_angstrom": {"Si141": 1.573, "Si136": 1.793}, "bond_angles_degrees": [155.5], "iao_charge": -0.17}, {"atom": "H285", "bonds_angstrom": {"Si116": 1.548}, "iao_charge": -0.17}, {"atom": "Si147", "bonds_angstrom": {"C125": 1.841, "C162": 1.875, "C132": 1.879}, "bond_angles_degrees": [109.4, 112.3, 116.7], "iao_charge": 0.9, "iao_charge_in_the_clean_stack": 1.06}, {"atom": "Si136", "bonds_angstrom": {"H284": 1.793, "C122": 1.882, "C121": 1.884, "C151": 1.92}, "bond_angles_degrees": [90.4, 94.4, 106.9, 115.4, 119.7, 127.0], "iao_charge": 0.95, "iao_charge_in_the_clean_stack": 1.05}, {"atom": "Si141", "bonds_angstrom": {"H284": 1.573, "C124": 1.833, "C156": 1.845, "C128": 1.882}, "bond_angles_degrees": [92.4, 98.7, 112.3, 113.0, 116.9, 122.0], "iao_charge": 0.96, "iao_charge_in_the_clean_stack": 1.06}, {"atom": "Si116", "bonds_angstrom": {"H285": 1.548, "C102": 1.848, "C96": 1.861, "C91": 1.865}, "bond_angles_degrees": [92.0, 110.3, 110.6, 113.2, 113.8, 115.7], "iao_charge": 0.92, "iao_charge_in_the_clean_stack": 1.05}], "distances_across_the_defect_angstrom": {"Si147–Si136": 3.19, "Si147–Si116": 3.28, "Si136–Si141": 3.29, "Si147–Si141": 3.44, "Si136–Si116": 3.48, "Si141–Si116": 3.49}, "new_bonds_angstrom": {"Si116–H285": 1.55, "Si136–H284": 1.79, "Si141–H284": 1.57}, "largest_move_of_a_host_atom_angstrom": {"within 5 Å": 0.24, "beyond": 0.06}, "hirshfeld_spins": {"Si147": 0.21, "Si136": 0.14, "Si116": 0.07, "Si141": 0.07}, "hyperfine_couplings_MHz": [{"atom": "Si147", "isotope": "Si-29", "isotropic": -185.9, "principal_values": [-248.2, -156.0, -153.3]}, {"atom": "Si136", "isotope": "Si-29", "isotropic": -100.8, "principal_values": [-136.2, -84.2, -81.9]}, {"atom": "Si116", "isotope": "Si-29", "isotropic": -75.1, "principal_values": [-101.8, -62.0, -61.5]}, {"atom": "Si141", "isotope": "Si-29", "isotropic": -72.8, "principal_values": [-96.3, -61.5, -60.7]}], "localised_orbitals": [{"eV": 0.98, "spin": "up", "filling": 1.0, "share_on_the_near_atoms": 0.73, "largest_shares": {"Si147": 0.15, "H285": 0.1, "Si136": 0.1, "H284": 0.09}}, {"eV": 2.2, "spin": "down", "filling": 0.0, "share_on_the_near_atoms": 0.7, "largest_shares": {"Si147": 0.12, "Si136": 0.12, "H284": 0.09, "H285": 0.08}}, {"eV": 2.31, "spin": "up", "filling": 0.0, "share_on_the_near_atoms": 0.71, "largest_shares": {"Si136": 0.12, "Si147": 0.11, "H284": 0.1, "H285": 0.08}}, {"eV": 2.63, "spin": "down", "filling": 0.0, "share_on_the_near_atoms": 0.68, "largest_shares": {"Si147": 0.12, "H284": 0.09, "Si136": 0.09, "H285": 0.08}}], "included_correction_for_periodic_images_eV": 0.08, "near_atoms_angstrom": {"H285": [0.52, 0.31, -0.53], "H284": [-0.54, -0.2, 0.69], "Si141": [-0.5, -1.76, 0.82], "Si116": [0.16, 0.14, -2.03], "Si136": [-1.24, 1.44, 0.88], "Si147": [1.86, 0.73, 0.71], "C128": [0.89, -2.8, 0.09], "C96": [-0.34, -1.6, -2.47], "C121": [-2.84, 0.86, 0.08], "C124": [-2.14, -2.14, 0.08], "C132": [3.02, -0.59, 0.05], "C91": [-1.17, 1.35, -2.51], "C122": [-0.71, 3.01, -0.02], "C156": [-0.42, -1.68, 2.66], "C162": [1.76, 0.59, 2.58], "C102": [1.86, 0.64, -2.56], "C125": [2.25, 2.4, 0.03], "C151": [-1.21, 1.39, 2.8], "Si150": [-3.35, -0.84, 0.71], "Si117": [3.08, -0.6, -1.86], "Si172": [-1.66, -0.39, 3.34], "Si110": [2.25, 2.36, -1.88]}}, {"charge": "0", "net_spin_moment_mu_B": 0, "atoms": [{"atom": "H284", "bonds_angstrom": {"Si141": 1.456}, "iao_charge": -0.16}, {"atom": "H285", "bonds_angstrom": {"Si116": 1.461}, "iao_charge": -0.15}, {"atom": "Si147", "bonds_angstrom": {"C125": 1.867, "C162": 1.889, "C132": 1.991}, "bond_angles_degrees": [103.6, 103.6, 117.7], "iao_charge": 0.77, "iao_charge_in_the_clean_stack": 1.06}, {"atom": "Si136", "bonds_angstrom": {"C122": 1.892, "C151": 1.972, "C121": 2.002}, "bond_angles_degrees": [101.0, 106.7, 120.4], "iao_charge": 0.78, "iao_charge_in_the_clean_stack": 1.05}, {"atom": "Si141", "bonds_angstrom": {"H284": 1.456, "C124": 1.847, "C156": 1.861, "C128": 1.872}, "bond_angles_degrees": [96.8, 99.4, 113.3, 114.0, 114.5, 116.8], "iao_charge": 0.92, "iao_charge_in_the_clean_stack": 1.06}, {"atom": "Si116", "bonds_angstrom": {"H285": 1.461, "C102": 1.857, "C91": 1.861, "C96": 1.864}, "bond_angles_degrees": [96.4, 106.6, 110.4, 112.5, 113.5, 115.8], "iao_charge": 0.9, "iao_charge_in_the_clean_stack": 1.05}], "distances_across_the_defect_angstrom": {"Si147–Si136": 2.7, "Si136–Si141": 3.3, "Si147–Si116": 3.31, "Si147–Si141": 3.39, "Si136–Si116": 3.4, "Si141–Si116": 3.56}, "new_bonds_angstrom": {"Si116–H285": 1.46, "Si141–H284": 1.46}, "largest_move_of_a_host_atom_angstrom": {"within 5 Å": 0.28, "beyond": 0.08}, "localised_orbitals": [{"eV": 0.84, "spin": "both", "filling": 1.0, "share_on_the_near_atoms": 0.74, "largest_shares": {"Si147": 0.16, "Si136": 0.15, "H284": 0.08, "H285": 0.07}}, {"eV": 3.39, "spin": "both", "filling": 0.0, "share_on_the_near_atoms": 0.59, "largest_shares": {"Si147": 0.12, "Si136": 0.09, "H284": 0.08, "H285": 0.06}}], "included_correction_for_periodic_images_eV": 0.0}, {"charge": "−1", "net_spin_moment_mu_B": 1, "atoms": [{"atom": "H284", "bonds_angstrom": {"Si141": 1.52, "Si147": 1.687}, "bond_angles_degrees": [163.8], "iao_charge": -0.15}, {"atom": "H285", "bonds_angstrom": {"Si116": 1.494}, "iao_charge": -0.12}, {"atom": "Si147", "bonds_angstrom": {"H284": 1.687, "C125": 1.905, "C162": 1.906, "C132": 1.991}, "bond_angles_degrees": [85.4, 97.0, 104.1, 104.9, 112.9, 144.4], "iao_charge": 0.69, "iao_charge_in_the_clean_stack": 1.06}, {"atom": "Si136", "bonds_angstrom": {"C122": 1.924, "C121": 2.002, "C151": 2.031}, "bond_angles_degrees": [100.5, 107.1, 115.7], "iao_charge": 0.54, "iao_charge_in_the_clean_stack": 1.05}, {"atom": "Si141", "bonds_angstrom": {"H284": 1.52, "C156": 1.876, "C124": 1.878, "C128": 1.889}, "bond_angles_degrees": [90.0, 98.0, 111.1, 111.9, 114.3, 130.0], "iao_charge": 0.85, "iao_charge_in_the_clean_stack": 1.06}, {"atom": "Si116", "bonds_angstrom": {"H285": 1.494, "C91": 1.868, "C96": 1.872, "C102": 1.884}, "bond_angles_degrees": [96.4, 102.3, 111.2, 111.5, 113.7, 120.8], "iao_charge": 0.86, "iao_charge_in_the_clean_stack": 1.05}], "distances_across_the_defect_angstrom": {"Si147–Si136": 2.78, "Si147–Si141": 3.18, "Si136–Si141": 3.18, "Si147–Si116": 3.24, "Si136–Si116": 3.24, "Si141–Si116": 3.37}, "new_bonds_angstrom": {"Si116–H285": 1.49, "Si141–H284": 1.52, "Si147–H284": 1.69}, "largest_move_of_a_host_atom_angstrom": {"within 5 Å": 0.19, "beyond": 0.07}, "hirshfeld_spins": {"Si147": 0.16, "Si136": 0.14, "Si141": 0.13, "Si116": 0.06}, "hyperfine_couplings_MHz": [{"atom": "Si147", "isotope": "Si-29", "isotropic": -355.4, "principal_values": [-402.9, -333.7, -329.5]}, {"atom": "Si136", "isotope": "Si-29", "isotropic": -201.9, "principal_values": [-238.6, -186.7, -180.4]}, {"atom": "Si141", "isotope": "Si-29", "isotropic": -118.6, "principal_values": [-153.0, -102.3, -100.5]}, {"atom": "Si116", "isotope": "Si-29", "isotropic": -38.1, "principal_values": [-51.5, -31.9, -31.0]}], "localised_orbitals": [{"eV": 1.62, "spin": "up", "filling": 1.0, "share_on_the_near_atoms": 0.74, "largest_shares": {"Si136": 0.19, "Si147": 0.12, "H284": 0.08, "H285": 0.07}}, {"eV": 1.79, "spin": "down", "filling": 1.0, "share_on_the_near_atoms": 0.74, "largest_shares": {"Si136": 0.2, "Si147": 0.13, "H284": 0.08, "H285": 0.07}}, {"eV": 2.47, "spin": "up", "filling": 1.0, "share_on_the_near_atoms": 0.75, "largest_shares": {"Si147": 0.11, "Si136": 0.11, "H284": 0.1, "H285": 0.09}}], "included_correction_for_periodic_images_eV": 0.07}, {"charge": "−2", "net_spin_moment_mu_B": 0, "atoms": [{"atom": "H284", "bonds_angstrom": {"Si136": 1.559, "Si141": 1.569}, "bond_angles_degrees": [163.7], "iao_charge": -0.19}, {"atom": "H285", "bonds_angstrom": {"Si141": 1.564, "Si147": 1.571}, "bond_angles_degrees": [164.3], "iao_charge": -0.19}, {"atom": "Si147", "bonds_angstrom": {"H285": 1.571, "C125": 1.919, "C162": 1.933, "C132": 2.015}, "bond_angles_degrees": [80.7, 91.2, 101.6, 103.4, 111.3, 155.9], "iao_charge": 0.71, "iao_charge_in_the_clean_stack": 1.06}, {"atom": "Si136", "bonds_angstrom": {"H284": 1.559, "C122": 1.921, "C121": 2.023, "C151": 2.075}, "bond_angles_degrees": [80.9, 90.2, 99.9, 104.9, 113.9, 154.4], "iao_charge": 0.69, "iao_charge_in_the_clean_stack": 1.05}, {"atom": "Si141", "bonds_angstrom": {"H285": 1.564, "H284": 1.569, "C124": 1.897, "C128": 1.907, "C156": 1.909}, "iao_charge": 0.91, "iao_charge_in_the_clean_stack": 1.06}, {"atom": "Si116", "bonds_angstrom": {"C91": 1.935, "C96": 1.936, "C102": 1.945}, "bond_angles_degrees": [105.3, 106.4, 106.6], "iao_charge": 0.37, "iao_charge_in_the_clean_stack": 1.05}], "distances_across_the_defect_angstrom": {"Si147–Si136": 2.67, "Si147–Si116": 2.99, "Si136–Si116": 3.0, "Si136–Si141": 3.1, "Si147–Si141": 3.11, "Si141–Si116": 3.14}, "new_bonds_angstrom": {"Si136–H284": 1.56, "Si141–H284": 1.57, "Si141–H285": 1.56, "Si147–H285": 1.57}, "largest_move_of_a_host_atom_angstrom": {"within 5 Å": 0.22, "beyond": 0.07}, "localised_orbitals": [{"eV": 0.76, "spin": "both", "filling": 1.0, "share_on_the_near_atoms": 0.61, "largest_shares": {"H284": 0.09, "C132": 0.08, "C121": 0.07, "H285": 0.07}}, {"eV": 1.39, "spin": "both", "filling": 1.0, "share_on_the_near_atoms": 0.72, "largest_shares": {"Si116": 0.16, "Si136": 0.08, "Si147": 0.08, "H285": 0.08}}, {"eV": 2.55, "spin": "both", "filling": 1.0, "share_on_the_near_atoms": 0.74, "largest_shares": {"Si116": 0.18, "Si136": 0.1, "Si147": 0.1, "C96": 0.05}}], "included_correction_for_periodic_images_eV": 0.27}], "hydrogen's_vibrations_in_r²SCAN": {"charge": "+1", "stretches_with_only_that_bond's_atoms_moving_per_cm": [{"bond": "Si116–H285", "length_angstrom": 1.553, "with_H": {"harmonic": 1576, "anharmonic_fundamental": 1394}, "with_D": {"harmonic": 1134, "anharmonic_fundamental": 1035}}], "harmonic_modes_of_its_H_with_all_other_atoms_held_per_cm": [655, 786, 885, 1040, 1513, 1702], "their_zero_point_energy_eV": {"H": 0.408, "D": 0.289}}, "higher_forms_with_the_passivant": {"charge +2": {"r²SCAN": [{"eV_higher": 0.09, "net_spin_moment_mu_B": 0, "new_bonds_angstrom": {"Si116–H285": 1.66, "Si136–H284": 1.67, "Si141–H285": 1.79, "Si147–H284": 1.71}}, {"eV_higher": 0.29, "net_spin_moment_mu_B": 0, "new_bonds_angstrom": {"Si116–H285": 1.6, "Si141–H284": 1.69, "Si147–H284": 1.71}}]}, "charge +1": {"r²SCAN": [{"eV_higher": 0.08, "net_spin_moment_mu_B": 1, "new_bonds_angstrom": {"Si116–H285": 1.54, "Si136–H284": 1.71, "Si147–H284": 1.6}}, {"eV_higher": 0.12, "net_spin_moment_mu_B": 1, "new_bonds_angstrom": {"Si116–H285": 1.54, "Si136–H284": 1.56, "Si141–H284": 1.83}}]}, "charge 0": {"r²SCAN": [{"eV_higher": 0.11, "net_spin_moment_mu_B": 0, "new_bonds_angstrom": {"Si116–H285": 1.47, "Si147–H284": 1.46}}, {"eV_higher": 0.17, "net_spin_moment_mu_B": 0, "new_bonds_angstrom": {"Si116–H285": 1.45, "Si136–H284": 1.47}}, {"eV_higher": 0.28, "net_spin_moment_mu_B": 0, "new_bonds_angstrom": {"Si136–H284": 1.45, "Si141–H285": 1.49, "Si147–H285": 1.75}}, {"eV_higher": 0.35, "net_spin_moment_mu_B": 0, "new_bonds_angstrom": {"Si136–H284": 1.51, "Si141–H284": 1.76, "Si147–H285": 1.47}}]}, "charge −1": {"HSE06": [{"eV_higher": 0.06, "net_spin_moment_mu_B": 1, "new_bonds_angstrom": {"Si116–H285": 1.5, "Si136–H284": 1.7, "Si141–H284": 1.52}}], "r²SCAN": [{"eV_higher": 0.06, "net_spin_moment_mu_B": 1, "new_bonds_angstrom": {"Si116–H285": 1.5, "Si136–H284": 1.69, "Si141–H284": 1.52}}]}, "charge −2": {"r²SCAN": [{"eV_higher": 0.07, "net_spin_moment_mu_B": 0, "new_bonds_angstrom": {"Si136–H284": 1.54, "Si141–H285": 1.57, "Si147–H284": 1.56, "Si147–H285": 1.56}}, {"eV_higher": 0.11, "net_spin_moment_mu_B": 0, "new_bonds_angstrom": {"Si136–H284": 1.55, "Si136–H285": 1.55, "Si141–H284": 1.58, "Si147–H285": 1.56}}, {"eV_higher": 0.21, "net_spin_moment_mu_B": 0, "new_bonds_angstrom": {"Si116–H284": 1.72, "Si136–H284": 1.66, "Si136–H285": 1.53, "Si147–H285": 1.55}}]}}, "charges_tried_and_not_held_with_the_passivant": {"r²SCAN": {"+4": "a hole lay in the stack's own filled states, wholly or in part", "+3": "a hole lay in the stack's own filled states, wholly or in part"}}, "run_times": ["r²SCAN relaxation in our DFT code, 53 runs (282 to 284 atoms): 42 to 1,029 s each on 16 vCPUs (AMD EPYC, Intel Xeon, Intel Xeon 6975P-C).", "search of the defect's forms with the learned potential PET-MAD, 6 runs (282 to 284 atoms): 318 to 948 s each on 16 vCPUs (AMD EPYC, Intel Xeon).", "r²SCAN single point with a search for lower states in our DFT code, 4 runs (283 to 284 atoms): 96 to 129 s each on 16 vCPUs (AMD EPYC).", "r²SCAN rough single points on the proposed forms in our DFT code, 21 runs (282 to 284 atoms): 34 to 150 s each on 16 vCPUs (AMD EPYC, AMD EPYC 9755, Intel Xeon, Intel Xeon 6975P-C).", "r²SCAN relaxation in our DFT code, 72 runs (282 to 284 atoms): 10 to 36 s each on one H100.", "relaxations with a learned potential, and not DFT, 26 runs (282 to 284 atoms): 4 to 17 s each on one shared H100.", "r²SCAN single point with a search for lower states in our DFT code, 10 runs (282 to 284 atoms): 11 to 17 s each on one H100.", "HSE06 relaxation in our DFT code, 6 runs (283 to 284 atoms): 188 to 584 s each on 16 vCPUs (AMD EPYC).", "HSE06 single point with a search for lower states in our DFT code, 12 runs (282 to 284 atoms): 31 to 49 s each on one H100.", "HSE06 relaxation in our DFT code, 15 runs (282 to 284 atoms): 13 to 42 s each on one H100.", "HISS single point with a search for lower states in our DFT code, 10 runs (282 to 284 atoms): 46 to 54 s each on one H100.", "HISS single point with a search for lower states in our DFT code (283 atoms): 56 s on one H200.", "TASK single point with a search for lower states in our DFT code, 10 runs (282 to 284 atoms): 12 to 23 s each on one H100.", "TASK single point with a search for lower states in our DFT code (283 atoms): 86 s on 16 vCPUs (AMD EPYC).", "r²SCAN displacements of hydrogen in our DFT code (284 atoms): 1,412 s on 16 vCPUs (AMD EPYC 9755).", "HSE06 relaxation in our DFT code (284 atoms): 21 s on one H200.", "HSE06 single point with a search for lower states in our DFT code, 2 runs (284 atoms): 29 to 39 s each on one H200."]}